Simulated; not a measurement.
{"formula": "C16H15NO4S", "space_group": "P-1", "property": "electric field gradients and quadrupole couplings", "method": {"name": "r²SCAN+rVV10", "program": "dft", "known_error": "In our tests on 74 crystals, 83 quadrupole couplings of various elements lay typically 10% from the measured ones, and within 25% four times in five, though small ones can be far off."}, "notes": ["The gradients are for atoms at rest. Vzz is the tensor's principal value of largest size. A coupling is the size of eQVzz/h, for the isotope's tabulated quadrupole moment Q (Stone, IAEA, INDC(NDS)-0833, 2021). A site's number counts its element's sites in the structure's order.", "Our tests had no ²H, and no ¹⁴N in a molecule. Where water or a CH₃, NH₃ or NH₄ group turns, a measured coupling is an average, and can be far smaller.", "The remaining notes are on the crystal's structure and ground state.", "In a crystal of molecules, the gap in r²SCAN+rVV10 was typically 35 to 45% narrower than by G₀W₀ in our tests."], "caution": "Some of these results are doubtful; see the notes after them.", "structure": {"cell": {"a": 7.637, "b": 8.492, "c": 11.044, "alpha": 84.12, "beta": 81.85, "gamma": 81.21}, "sites": [["C", "2i", 0.0163, 0.4003, 0.2017], ["C", "2i", 0.0105, 0.8913, 0.3479], ["C", "2i", 0.0292, 0.5551, 0.1509], ["C", "2i", 0.0367, 0.7635, 0.4365], ["C", "2i", 0.1203, 0.3472, 0.8866], ["C", "2i", 0.1499, 0.9197, 0.2563], ["C", "2i", 0.1456, 0.6595, 0.7844], ["C", "2i", 0.2036, 0.6681, 0.4342], ["C", "2i", 0.2235, 0.061, 0.9018], ["C", "2i", 0.2616, 0.1838, 0.4644], ["C", "2i", 0.2815, 0.4104, 0.8781], ["C", "2i", 0.2933, 0.5658, 0.8269], ["C", "2i", 0.3162, 0.825, 0.2521], ["C", "2i", 0.3413, 0.6995, 0.3436], ["C", "2i", 0.3789, 0.0858, 0.8012], ["C", "2i", 0.4622, 0.86, 0.1517], ["H", "2i", -0.0125, 0.163, 0.9826], ["H", "2i", 0.1167, 0.0318, 0.6503], ["H", "2i", 0.134, 0.3263, 0.2303], ["H", "2i", 0.1547, 0.6029, 0.1419], ["H", "2i", 0.1292, 0.0184, 0.1867], ["H", "2i", 0.1575, 0.7796, 0.7441], ["H", "2i", 0.2204, 0.5695, 0.504], ["H", "2i", 0.2544, 0.0596, 0.4503], ["H", "2i", 0.3256, 0.188, 0.5464], ["H", "2i", 0.3289, 0.177, 0.7322], ["H", "2i", 0.3404, 0.2363, 0.3852], ["H", "2i", 0.4182, 0.6134, 0.8232], ["H", "2i", 0.4081, 0.954, 0.0868], ["H", "2i", 0.4699, 0.6244, 0.3434], ["H", "2i", 0.4778, 0.8644, 0.8075], ["O", "2i", 0.0899, 0.2778, 0.4724], ["O", "2i", 0.2048, 0.9245, 0.9469], ["O", "2i", 0.3977, 0.2366, 0.071], ["O", "2i", 0.4349, 0.9439, 0.7437], ["N", "2i", 0.1055, 0.1893, 0.933], ["S", "2i", 0.4703, 0.3087, 0.9469]], "relaxed_in": "r²SCAN+rVV10", "starting_structure": "a measured one from the Crystallography Open Database"}, "values": {"sites": {"C1": {"Vzz_1e21_V_per_m2": 3.59, "asymmetry": 0.06}, "C2": {"Vzz_1e21_V_per_m2": 1.88, "asymmetry": 0.22}, "C3": {"Vzz_1e21_V_per_m2": 2.62, "asymmetry": 0.28}, "C4": {"Vzz_1e21_V_per_m2": -3.56, "asymmetry": 0.01}, "C5": {"Vzz_1e21_V_per_m2": -2.59, "asymmetry": 0.11}, "C6": {"Vzz_1e21_V_per_m2": 2.9, "asymmetry": 0.09}, "C7": {"Vzz_1e21_V_per_m2": 2.9, "asymmetry": 0.1}, "C8": {"Vzz_1e21_V_per_m2": 2.24, "asymmetry": 0.26}, "C9": {"Vzz_1e21_V_per_m2": 3.61, "asymmetry": 0.51}, "C10": {"Vzz_1e21_V_per_m2": 4.48, "asymmetry": 0.08}, "C11": {"Vzz_1e21_V_per_m2": -1.85, "asymmetry": 0.52}, "C12": {"Vzz_1e21_V_per_m2": 3.11, "asymmetry": 0.22}, "C13": {"Vzz_1e21_V_per_m2": -1.59, "asymmetry": 1.0}, "C14": {"Vzz_1e21_V_per_m2": 2.74, "asymmetry": 0.19}, "C15": {"Vzz_1e21_V_per_m2": 2.68, "asymmetry": 0.4}, "C16": {"Vzz_1e21_V_per_m2": 2.16, "asymmetry": 0.57}, "H1": {"Vzz_1e21_V_per_m2": 2.8, "asymmetry": 0.2, "isotope": "2H", "quadrupole_coupling_size_MHz": 0.194, "highest_NQR_line_MHz": 0.155}, "H2": {"Vzz_1e21_V_per_m2": 2.86, "asymmetry": 0.09, "isotope": "2H", "quadrupole_coupling_size_MHz": 0.198, "highest_NQR_line_MHz": 0.153}, "H3": {"Vzz_1e21_V_per_m2": 2.91, "asymmetry": 0.06, "isotope": "2H", "quadrupole_coupling_size_MHz": 0.201, "highest_NQR_line_MHz": 0.154}, "H4": {"Vzz_1e21_V_per_m2": 2.84, "asymmetry": 0.08, "isotope": "2H", "quadrupole_coupling_size_MHz": 0.196, "highest_NQR_line_MHz": 0.151}, "H5": {"Vzz_1e21_V_per_m2": 2.83, "asymmetry": 0.07, "isotope": "2H", "quadrupole_coupling_size_MHz": 0.195, "highest_NQR_line_MHz": 0.15}, "H6": {"Vzz_1e21_V_per_m2": 2.92, "asymmetry": 0.06, "isotope": "2H", "quadrupole_coupling_size_MHz": 0.202, "highest_NQR_line_MHz": 0.154}, "H7": {"Vzz_1e21_V_per_m2": 2.91, "asymmetry": 0.07, "isotope": "2H", "quadrupole_coupling_size_MHz": 0.201, "highest_NQR_line_MHz": 0.154}, "H8": {"Vzz_1e21_V_per_m2": 2.69, "asymmetry": 0.08, "isotope": "2H", "quadrupole_coupling_size_MHz": 0.186, "highest_NQR_line_MHz": 0.143}, "H9": {"Vzz_1e21_V_per_m2": 2.74, "asymmetry": 0.08, "isotope": "2H", "quadrupole_coupling_size_MHz": 0.19, "highest_NQR_line_MHz": 0.146}, "H10": {"Vzz_1e21_V_per_m2": 2.64, "asymmetry": 0.05, "isotope": "2H", "quadrupole_coupling_size_MHz": 0.182, "highest_NQR_line_MHz": 0.139}, "H11": {"Vzz_1e21_V_per_m2": 2.83, "asymmetry": 0.08, "isotope": "2H", "quadrupole_coupling_size_MHz": 0.195, "highest_NQR_line_MHz": 0.15}, "H12": {"Vzz_1e21_V_per_m2": 2.81, "asymmetry": 0.07, "isotope": "2H", "quadrupole_coupling_size_MHz": 0.194, "highest_NQR_line_MHz": 0.149}, "H13": {"Vzz_1e21_V_per_m2": 2.64, "asymmetry": 0.03, "isotope": "2H", "quadrupole_coupling_size_MHz": 0.183, "highest_NQR_line_MHz": 0.138}, "H14": {"Vzz_1e21_V_per_m2": 2.86, "asymmetry": 0.07, "isotope": "2H", "quadrupole_coupling_size_MHz": 0.197, "highest_NQR_line_MHz": 0.152}, "H15": {"Vzz_1e21_V_per_m2": 3.43, "asymmetry": 0.19, "isotope": "2H", "quadrupole_coupling_size_MHz": 0.237, "highest_NQR_line_MHz": 0.189}, "O1": {"Vzz_1e21_V_per_m2": 17.4, "asymmetry": 0.65, "isotope": "17O", "quadrupole_coupling_size_MHz": 10.8, "highest_NQR_line_MHz": 3.02}, "O2": {"Vzz_1e21_V_per_m2": -14.5, "asymmetry": 0.33, "isotope": "17O", "quadrupole_coupling_size_MHz": 8.96, "highest_NQR_line_MHz": 2.63}, "O3": {"Vzz_1e21_V_per_m2": 16.6, "asymmetry": 0.18, "isotope": "17O", "quadrupole_coupling_size_MHz": 10.3, "highest_NQR_line_MHz": 3.06}, "O4": {"Vzz_1e21_V_per_m2": -17.2, "asymmetry": 0.92, "isotope": "17O", "quadrupole_coupling_size_MHz": 10.6, "highest_NQR_line_MHz": 2.85}, "N": {"Vzz_1e21_V_per_m2": -7.04, "asymmetry": 0.43, "Vzz_axis": "at 86° to the line to its nearest atom, an H", "isotope": "14N", "quadrupole_coupling_size_MHz": 3.48, "highest_NQR_line_MHz": 2.99}, "S": {"Vzz_1e21_V_per_m2": -18.8, "asymmetry": 0.29, "isotope": "33S", "quadrupole_coupling_size_MHz": 31.5, "highest_NQR_line_MHz": 16.0}}}, "ground_state": {"method": "r²SCAN+rVV10", "program": "dft", "energy_above_hull_meV_per_atom": 233, "magnetic_order": "none"}, "notes_on_the_results": {"notes": ["By Löwdin's projections, N's p orbital along the axis of Vzz holds 1.57 electrons, and the two across it 1.24 each on average. These counts move charge from anions to cations, so they compare only between sites with like neighbours, and to about 0.03 electron. In our tests such counts followed large changes of a gradient, but not always those of about 10%.", "Where the asymmetry is near 1, Vzz's sign and axis say little.", "The remaining notes are on the crystal's structure and ground state.", "Its volume ends 5% smaller than in the measured structure from which it began. The calculation leaves out thermal and zero-point expansion."]}, "run_times": {"this_property": ["r²SCAN+rVV10 single point with electric field gradients (74 atoms, 72 k-points): 24 s on 16 vCPUs (AMD EPYC).", "r²SCAN+rVV10 single point (74 atoms, 72 k-points): 47 s on 16 vCPUs (AMD EPYC).", "Together these used 19 vCPU-minutes."]}}